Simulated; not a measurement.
{"formula": "ZrAuZn", "space_group": "Immm", "property": "electric field gradients and quadrupole couplings", "method": {"name": "r²SCAN", "program": "dft", "known_error": "These runs use's own PAW data, which differ from the ground state's."}, "notes": ["The gradients are for atoms at rest. Vzz is the tensor's principal value of largest size. A coupling is the size of eQVzz/h, for the isotope's tabulated quadrupole moment Q (Stone, IAEA, INDC(NDS)-0833, 2021).", "Spin–orbit coupling is left out, which can move the gradients at and beside Au. In our tests it moved some heavy elements' by next to nothing, and Bi's in Bi₂Se₃ by over half."], "caution": "Some of these results are doubtful; see the notes after them.", "structure": {"cell": {"a": 4.547, "b": 5.798, "c": 7.979}, "sites": [["Zr", "4g", 0, 0.2525, 0], ["Au", "4i", 0, 0, 0.3254], ["Zn", "4j", 0.5, 0, 0.1607]], "relaxed_in": "r²SCAN", "starting_structure": "a calculated one from the Alexandria database"}, "values": {"sites": {"Zr": {"Vzz_1e21_V_per_m2": -0.61, "asymmetry": 0.66, "isotope": "91Zr", "quadrupole_coupling_size_MHz": 2.61, "highest_NQR_line_MHz": 0.732}, "Au": {"Vzz_1e21_V_per_m2": 27.1, "asymmetry": 0.01, "Vzz_axis": "along b (towards a neighbouring Zn)", "isotope": "197Au", "quadrupole_coupling_size_MHz": 358, "highest_NQR_line_MHz": 179}, "Zn": {"Vzz_1e21_V_per_m2": 6.32, "asymmetry": 0.17, "isotope": "67Zn", "quadrupole_coupling_size_MHz": 18.7, "highest_NQR_line_MHz": 5.56}}}, "ground_state": {"method": "r²SCAN", "program": "dft", "energy_above_hull_meV_per_atom": 19, "magnetic_order": "none"}, "notes_on_the_results": {"notes": ["By Löwdin's projections in the DFT code, Au's d orbitals hold 9.60 electrons, and dxy + dx²−y² − (dxz + dyz)/2 − dz² is −0.05, with z along the axis of Vzz. These counts move charge from anions to cations, so they compare only between sites with like neighbours, and to about 0.03 electron. A positive imbalance makes Vzz more positive, but uneven p orbitals, which aren't counted, often outweigh it.", "The gradient at Au is less sure than the known error says. Those of linear gold(I) were 11 to 38% too small, and those of square-planar gold(III) up to 1.9 mm/s off, most of all where the measured one is near zero.", "At Zr and Zn, a coarser mesh of k-points may change the gradient by up to a quarter, or by 0.04 × 10²¹ V/m² where it is small.", "The remaining notes are on the crystal's structure and ground state.", "The crystal lies 19 meV per atom above another structure of this formula, one from Alexandria in space group P6_3/mmc."]}, "run_times": {"this_property": ["r²SCAN single point with electric field gradients (6 atoms, 3,888 k-points): 81 s on 4 vCPUs (Intel Xeon).", "r²SCAN single point with electric field gradients on a coarser k-mesh as a check (6 atoms, 1,728 k-points): 49 s on 4 vCPUs (Intel Xeon).", "r²SCAN single point (6 atoms, 1,008 k-points): 36 s on 4 vCPUs (Intel Xeon).", "Together these used 11 vCPU-minutes."]}}